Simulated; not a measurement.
{"formula": "La8AsP3S4", "space_group": "R-3m", "property": "plasma frequency and Fermi velocity", "method": {"name": "r²SCAN+rVV10", "program": "The DFT code and BoltzTraP2 26.3.1", "known_error": "In our tests on 28 metals, its plasma frequencies missed the measured ones by 13% in the median and were mostly too high, most of all in the magnets Fe and FeSn, at 1.7 and 2.6 times the measured."}, "notes": ["BoltzTraP2 interpolated the bands from 8672 irreducible k-points. The sums over the Fermi surface are at 300 K, without spin–orbit coupling. The plasma frequency is Drude's, unscreened. All electrons are taken to have one mean free path λ, which isn't calculated. Correlations that make electrons heavier are left out."], "structure": {"cell": {"a": 8.465, "c": 20.647}, "sites": [["La", "6c", 0, 0, 0.2517], ["La", "18h", 0.1649, 0.8351, 0.5842], ["As", "3a", 0, 0, 0], ["P", "9e", 0.5, 0, 0], ["S", "3b", 0, 0, 0.5], ["S", "9d", 0.5, 0, 0.5]], "relaxed_in": "r²SCAN+rVV10", "starting_structure": "a calculated one from the Alexandria database"}, "values": {"plasma_frequency_eV": 4.07, "rms_fermi_velocity_1e5_m_per_s": 6.87, "resistivity_times_mean_free_path_1e-16_ohm_m2": 21.1, "lowest_plasma_frequency_eV": 4.04, "highest_plasma_frequency_eV": 4.15, "resistivity_times_mean_free_path_along_best_axis_1e-16_ohm_m2": 20.5, "resistivity_times_mean_free_path_along_worst_axis_1e-16_ohm_m2": 21.4}, "ground_state": {"method": "r²SCAN+rVV10", "program": "dft", "energy_above_hull_meV_per_atom": 3, "magnetic_order": "none"}, "notes_on_the_results": {"notes": ["The plasma frequency is 4.04 eV in the ab plane and 4.15 along c, with a root mean square of 4.07. On their own k-mesh, these sums have 0.36 states per eV and atom at the Fermi level.", "The resistivity times λ is 21.4 × 10⁻¹⁶ Ω m² in the ab plane and 20.5 along c, with a harmonic mean of 21.1."]}, "run_times": {"this_property": ["r²SCAN+rVV10 single point with band energies, 21 runs (16 atoms, 5×5×5 k-mesh): from 15 s (bands at 32 k-points) to 2.0 min (bands at 1,239 k-points) on 16 vCPUs (AMD EPYC), summing to 24 min.", "BoltzTraP2, band interpolation and Boltzmann transport, 6 runs (16 atoms, 6 bands): from 4 s (146 irreducible k-points) to 74 s (3,009 irreducible k-points) on 4 vCPUs (AMD EPYC), summing to 1.7 min.", "BoltzTraP2, band interpolation and Boltzmann transport (16 atoms, 6 bands, 8,672 irreducible k-points): 5.5 min on 32 vCPUs (AMD EPYC).", "Together these used 9.6 vCPU-hours."]}}